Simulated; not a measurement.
{"formula": "SrIrSbO6", "space_group": "P-31c", "property": "Bader charges", "method": {"name": "r²SCAN, with Bader's analysis of the density", "program": "our DFT code", "known_error": "In our tests on over 100 crystals, our DFT code's and VASP's mean charges of an element differed by 0.01 e in the median, and by about 0.3 e at most, in perchlorates, where our DFT code's match a calculation with all the electrons."}, "notes": ["A Bader charge is not an oxidation state: in a salt it's usually smaller, and in an alloy it also counts how the atoms share the space.", "Our own script averages the atoms' charges, and gives any maximum of the density on a bond between two like atoms of a non-metal or metalloid to those atoms.", "The values leave out spin–orbit coupling.", "The remaining notes are on the crystal's structure and ground state.", "With spin–orbit coupling a gap in r²SCAN is usually too narrow, so it needn't be nearer the real one than the gap without.", "The magnetic orders were compared without spin–orbit coupling, which is strong on Ir, and can change which is lowest.", "r²SCAN can choose the wrong magnetic order, or give one to a crystal that really has none."], "caution": "The crystal's structure or ground state is in some doubt; see the notes after the results.", "values": {"mean_charges_e": {"Sr": 1.72, "Ir": 2.07, "Sb": 2.99, "O": -1.13}, "mean_basin_volumes_Å3": {"Sr": 17.9, "Ir": 11.6, "Sb": 9.3, "O": 15.1}}, "structure": {"cell": {"a": 5.274, "c": 10.719}, "sites": [["Sr", "2b", 0, 0, 0], ["Ir", "2c", "1/3", "2/3", 0.25], ["Sb", "2d", "2/3", "1/3", 0.25], ["O", "12i", 0.0047, 0.3797, 0.148]], "relaxed_in": "r²SCAN", "starting_structure": "a calculated one from the Alexandria database"}, "ground_state": {"method": "r²SCAN", "program": "our DFT code", "energy_above_hull_meV_per_atom": 34, "magnetic_order": "antiferromagnetic", "kind_of_order_is_decided_in_this_method": false}, "notes_on_the_results": {"notes": ["The remaining notes are on the crystal's structure and ground state.", "The magnetic order is undecided, since the lowest states are too close to rank with confidence.", "Without a U, the gap in r²SCAN of a compound with moments on an open d shell can be several times too narrow.", "By the formula's charges, its Ir has four 5d electrons, and in an octahedron spin–orbit coupling usually leaves such an ion with no moment (J = 0). So the real crystal may well have no moments on Ir, and no order of them. In our tests K₂OsBr₆ and Ba₂YIrO₆ kept their moments even with the coupling, though both are really non-magnetic (Warzanowski et al., doi:10.1103/PhysRevB.108.125120, 2023; and Hammerath et al., arXiv:1707.06027, 2017)."]}, "run_times": {"this_property": ["Our DFT code, r²SCAN single point with Bader charges (18 atoms, 196 k-points, spin-polarised): 26 s on 16 vCPUs (AMD EPYC)."]}}